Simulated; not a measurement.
{"formula": "Pb5SeS4", "space_group": "I4/mmm", "property": "Bader charges", "method": {"name": "r²SCAN+rVV10, with Bader's analysis of the density", "program": "our DFT code", "known_error": "In our tests on over 100 crystals, our DFT code's and VASP's mean charges of an element differed by 0.01 e in the median, and by about 0.3 e at most, in perchlorates, where our DFT code's match a calculation with all the electrons."}, "notes": ["Sites are numbered by element in the order of the structure's list, and are given only where an element's atoms differ by 0.05 e or more.", "A Bader charge is not an oxidation state: in a salt it's usually smaller, and in an alloy it also counts how the atoms share the space.", "Our own script averages the atoms' charges, and gives any maximum of the density on a bond between two like atoms of a non-metal or metalloid to those atoms.", "The values leave out spin–orbit coupling.", "The remaining notes are on the crystal's structure and ground state.", "The ground state's two gaps alone don't show whether spin–orbit coupling has inverted the bands.", "Without spin–orbit coupling, the gap in r²SCAN+rVV10 of a compound of Pb, Bi or Po can be far wider than the real one, as it is in PbTe and Bi₂Te₃.", "With spin–orbit coupling a gap in r²SCAN+rVV10 is usually too narrow, unless the bands are inverted, so it needn't be nearer the real one than the gap without."], "values": {"mean_charges_e": {"Pb": 1.03, "Se": -0.93, "S": -1.06}, "charges_of_unlike_sites_e": {"Pb1": 0.97, "Pb2": 1.06, "Pb3": 1.04}, "mean_basin_volumes_Å3": {"Pb": 24.6, "Se": 30.6, "S": 28.5}}, "structure": {"cell": {"a": 4.232, "c": 29.909}, "sites": [["Pb", "2a", 0, 0, 0], ["Pb", "4e", 0, 0, 0.2], ["Pb", "4e", 0, 0, 0.3978], ["Se", "2b", 0, 0, 0.5], ["S", "4e", 0, 0, 0.1007], ["S", "4e", 0, 0, 0.2993]], "relaxed_in": "r²SCAN+rVV10", "starting_structure": "a calculated one from the Alexandria database"}, "ground_state": {"method": "r²SCAN+rVV10", "program": "our DFT code", "energy_above_hull_meV_per_atom": 6, "magnetic_order": "none"}, "run_times": {"this_property": ["Our DFT code, r²SCAN+rVV10 single point with Bader charges (10 atoms, 243 k-points): 33 s on 4 vCPUs (Intel Xeon)."]}}